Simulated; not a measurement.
{"formula": "Yb(OH)2Cl", "space_group": "P2_1/m", "property": "refractive index and optical absorption", "method": {"name": "r²SCAN+rVV10 by independent particles, moved to HSE06's gap, without excitons, local fields, phonons or spin–orbit coupling", "program": "dft", "known_error": "We have no test on compounds of ytterbium, and in our tests on 54 other crystals with direct gaps over 1.2 eV, it missed the refractive index measured below the gap by 3% on average."}, "notes": ["Spin–orbit coupling, which is left out, splits a partly filled f shell, and may change the gap and this spectrum markedly.", "The onsets share the error of HSE06's gap. We have no test on such magnets, and in our tests on 44 magnetic insulators of 3d metals HSE06 missed the measured gap by 0.7 eV on average.", "The remaining notes are on the crystal's structure and ground state.", "r²SCAN binds trivalent Yb too weakly, by about 0.6 eV for each Yb atom beyond its usual error, and divalent YbCl₂ by 0.4, in our tests against measurement. It also puts Yb's filled 4f levels too high, which narrows the gap of a compound of divalent Yb or closes it.", "Beside the open 4f shell of trivalent Ce, Eu or Yb, the gap in r²SCAN+rVV10 usually opens at the 4f levels, and was 4 to 8 times too narrow in our tests on five oxides.", "r²SCAN+rVV10 can choose the wrong magnetic order, or give one to a crystal that really has none."], "caution": "Some of these results are doubtful; see the notes after them.", "structure": {"cell": {"a": 6.097, "b": 3.532, "c": 6.545, "beta": 105.83}, "sites": [["Yb", "2e", 0.2162, 0.25, 0.3903], ["O", "2e", 0.0492, 0.25, 0.6628], ["O", "2e", 0.6062, 0.25, 0.4104], ["H", "2e", 0.1424, 0.25, 0.8087], ["H", "2e", 0.6257, 0.25, 0.2683], ["Cl", "2e", 0.7269, 0.25, 0.925]], "relaxed_in": "r²SCAN+rVV10", "starting_structure": "a measured one from the Crystallography Open Database"}, "values": {"refractive_index_at_long_wavelengths": 1.78, "electronic_permittivity": 3.16, "refractive_index_at_589_nm": 1.8, "refractive_index_at_589_nm_by_polarisation": {"at 35° from a": 1.76, "along b": 1.82, "at 19° from c": 1.83}, "birefringence_at_long_wavelengths": 0.062, "birefringence_at_589_nm": 0.067, "abbe_number": 40, "onset_of_direct_absorption_at_1_per_μm_eV": 4.04, "onset_above_band_gap_eV": 0.02, "onset_of_direct_absorption_at_10_per_μm_eV": 4.21, "direct_absorption_at_589_nm_per_μm": 0, "efficiency_of_an_ideal_solar_cell_0.5_μm_thick_by_direct_absorption_percent": 0.0}, "ground_state": {"method": "r²SCAN+rVV10", "program": "dft", "energy_above_hull_meV_per_atom": 0, "magnetic_order": "antiferromagnetic"}, "notes_on_the_results": {"notes": ["The shift to HSE06's gap, of 3.30 eV, is probably set by d or f levels. It would then be false for the other transitions, and this spectrum far from the real one.", "Every transition is moved up by 3.30 eV, which makes the least direct gap 4.04 eV, as in HSE06. The band gap in HSE06 is 4.02 eV, and without phonons nothing is absorbed between the two.", "The transition across r²SCAN+rVV10's least direct gap, at Γ, is weak: its Kane energy 2|p|²/m is 0.02 eV, as a mean over polarisations. No transition at that point up to 3.0 eV higher has a mean Kane energy of 1 eV.", "Some polarisation reaches 1 per μm at 4.04 eV, and at 4.13 eV all of them do, a spread of 0.09 eV. The first polarisation lies at 32° from c and the last at 51° from c, 83° apart.", "Up to 11 eV, the mean ε₂, smoothed, has peaks of 1.4 at 4.4 eV and 0.91 at 4.9 eV.", "The shift exceeds the gap that it corrects, so the strength of the absorption near the edge is uncertain. Where that absorption is strong, the index is uncertain too, even at long wavelengths. In a magnet one shift for all transitions is crude, and those within an ion's own shell, which colour many such crystals, are missing. Local fields would lower the index and the absorption most for light polarised perpendicular to its layers. In our tests on four layered semiconductors, that index less the one within the layers was 0.2 to 0.6 too high, so a large birefringence may be half the real one, and a small one many times too small or of the wrong sign. r²SCAN+rVV10 misplaces the f levels of Yb, so the transitions from or to them are unreliable."]}, "run_times": {"this_property": ["HSE06 single point with band energies (12 atoms, 50 k-points, bands at 6 k-points, spin-polarised): 3.9 min on 16 vCPUs (AMD EPYC).", "r²SCAN+rVV10 single point with independent-particle optics, 2 runs (12 atoms, 280 k-points, spin-polarised): 64 s (1 k-point for the optics, 26 empty bands) and 3.0 min (42 empty bands) on 16 vCPUs (AMD EPYC).", "Together these used 2.1 vCPU-hours."]}}